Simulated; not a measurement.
{"formula": "LaCu3O4", "space_group": "Pm-3n", "property": "band gap", "method": {"name": "HSE06, without phonons or spin–orbit coupling", "program": "dft", "known_error": "In our tests HSE06 left no gap in two magnets that are measured to have one of about 1 eV or more."}, "notes": ["The calculation keeps the crystal's symmetry, so it could miss a gap that needs orbitals or charges to order, or atoms to pair.", "The remaining notes are on the crystal's structure and ground state.", "r²SCAN binds monovalent Cu in oxides too weakly against divalent Cu and the metal, by about 0.1 eV for each Cu atom in our test against measurement. So it makes Cu₂O unstable against CuO and Cu, though the real one is stable.", "Without a U, r²SCAN can turn an insulating oxide or halide with moments into a metal.", "r²SCAN can give a metal moments that are too large, or that the real one lacks, and can choose the wrong order."], "caution": "Some of these results are doubtful; see the notes after them.", "values": {"band_gap_eV": 0.0, "sizes_of_the_largest_moments_within_atomic_spheres_μB": {"Cu": 0.52, "O": 0.18}}, "structure": {"cell": {"a": 5.747}, "sites": [["La", "2a", 0, 0, 0], ["Cu", "6c", 0.25, 0, 0.5], ["O", "8e", 0.25, 0.25, 0.25]], "relaxed_in": "r²SCAN", "starting_structure": "a calculated one from the Alexandria database"}, "ground_state": {"method": "r²SCAN", "program": "dft", "energy_above_hull_meV_per_atom": 65, "band_gap_eV": 0.0, "magnetic_order": "antiferromagnetic"}, "notes_on_the_results": {"notes": ["The moments change markedly in HSE06: one on Cu is 0.43 μB and has turned over, against 0.38 μB in r²SCAN.", "The remaining notes are on the crystal's structure and ground state.", "In its magnetic order, a distortion shifts atoms by up to 0.01 Å, which is averaged out in the structure that is given."]}, "run_times": {"this_property": ["HSE06 single point with band energies, with its SCF unconverged (32 atoms, 54 k-points, bands at 6 k-points, spin-polarised): 3.6 min on 32 vCPUs (AMD EPYC).", "HSE06 single point with band energies, 2 runs (32 atoms, 54 k-points, bands at 6 k-points, spin-polarised): 25 to 50 min each on 32 vCPUs (AMD EPYC).", "PBEsol+U single point, 2 runs (32 atoms, 8 k-points, spin-polarised): 20 to 24 s each on 4 vCPUs (AMD EPYC).", "PBEsol+U search for the lowest filling of the orbitals (32 atoms, 8 k-points, spin-polarised, light settings): 24 s on 4 vCPUs (AMD EPYC).", "Together these used 42 vCPU-hours."]}}